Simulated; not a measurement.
{"formula": "C8H6BrNO3", "space_group": "P-1", "property": "electric field gradients and quadrupole couplings", "method": {"name": "r²SCAN+rVV10", "program": "dft", "known_error": "In our tests on 74 crystals, 83 quadrupole couplings of various elements lay typically 10% from the measured ones, and within 25% four times in five, though small ones can be far off."}, "notes": ["The gradients are for atoms at rest. Vzz is the tensor's principal value of largest size. A coupling is the size of eQVzz/h, for the isotope's tabulated quadrupole moment Q (Stone, IAEA, INDC(NDS)-0833, 2021). A site's number counts its element's sites in the structure's order.", "Our tests had no ²H, and no ¹⁴N in a molecule. Where water or a CH₃, NH₃ or NH₄ group turns, a measured coupling is an average, and can be far smaller.", "The remaining notes are on the crystal's structure and ground state.", "In a crystal of molecules, the gap in r²SCAN+rVV10 was typically 35 to 45% narrower than by G₀W₀ in our tests."], "structure": {"cell": {"a": 8.595, "b": 8.615, "c": 11.615, "alpha": 75.24, "beta": 75.81, "gamma": 80.53}, "sites": [["C", "2i", 0.0801, 0.1853, 0.4131], ["C", "2i", 0.108, 0.1488, 0.5305], ["C", "2i", 0.1619, 0.0743, 0.7792], ["C", "2i", 0.1712, 0.101, 0.3277], ["C", "2i", 0.1924, 0.5757, 0.0614], ["C", "2i", 0.2179, 0.5257, 0.9533], ["C", "2i", 0.2287, 0.0264, 0.5635], ["C", "2i", 0.2503, 0.5435, 0.2647], ["C", "2i", 0.2622, 0.9793, 0.6885], ["C", "2i", 0.2789, 0.4888, 0.1488], ["C", "2i", 0.2911, 0.981, 0.3619], ["C", "2i", 0.3215, 0.9416, 0.478], ["C", "2i", 0.3242, 0.3919, 0.9295], ["C", "2i", 0.3538, 0.454, 0.3548], ["C", "2i", 0.3888, 0.3554, 0.1252], ["C", "2i", 0.4099, 0.3068, 0.0168], ["H", "2i", 0.0134, 0.7206, 0.6124], ["H", "2i", 0.0338, 0.2161, 0.5952], ["H", "2i", 0.0344, 0.0571, 0.7969], ["H", "2i", 0.1083, 0.6801, 0.0774], ["H", "2i", 0.1502, 0.1283, 0.2362], ["H", "2i", 0.1735, 0.203, 0.7441], ["H", "2i", 0.3393, 0.3549, 0.8448], ["H", "2i", 0.3609, 0.3237, 0.3674], ["H", "2i", 0.4141, 0.8459, 0.5026], ["H", "2i", 0.4596, 0.2876, 0.1906], ["H", "2i", 0.4763, 0.4892, 0.3232], ["H", "2i", 0.493, 0.2023, 0.9998], ["O", "2i", 0.0332, 0.732, 0.8826], ["O", "2i", 0.1503, 0.6564, 0.2839], ["O", "2i", 0.155, 0.5705, 0.7648], ["O", "2i", 0.356, 0.9259, 0.1706], ["O", "2i", 0.3654, 0.8694, 0.7139], ["O", "2i", 0.4973, 0.7913, 0.302], ["N", "2i", 0.1293, 0.616, 0.8605], ["N", "2i", 0.3882, 0.8934, 0.2717], ["Br", "2i", 0.2267, 0.0114, 0.934], ["Br", "2i", 0.2723, 0.502, 0.514]], "relaxed_in": "r²SCAN+rVV10", "starting_structure": "a measured one from the Crystallography Open Database"}, "values": {"sites": {"C1": {"Vzz_1e21_V_per_m2": 3.23, "asymmetry": 0.17}, "C2": {"Vzz_1e21_V_per_m2": 4.14, "asymmetry": 0.17}, "C3": {"Vzz_1e21_V_per_m2": 3.86, "asymmetry": 0.13}, "C4": {"Vzz_1e21_V_per_m2": 3.89, "asymmetry": 0.27}, "C5": {"Vzz_1e21_V_per_m2": 3.7, "asymmetry": 0.24}, "C6": {"Vzz_1e21_V_per_m2": -3.04, "asymmetry": 0.71}, "C7": {"Vzz_1e21_V_per_m2": 2.2, "asymmetry": 0.46}, "C8": {"Vzz_1e21_V_per_m2": 4.72, "asymmetry": 0.06}, "C9": {"Vzz_1e21_V_per_m2": 4.88, "asymmetry": 0.07}, "C10": {"Vzz_1e21_V_per_m2": 2.18, "asymmetry": 0.48}, "C11": {"Vzz_1e21_V_per_m2": -3.04, "asymmetry": 0.65}, "C12": {"Vzz_1e21_V_per_m2": 3.79, "asymmetry": 0.21}, "C13": {"Vzz_1e21_V_per_m2": 3.89, "asymmetry": 0.27}, "C14": {"Vzz_1e21_V_per_m2": 3.93, "asymmetry": 0.15}, "C15": {"Vzz_1e21_V_per_m2": 4.02, "asymmetry": 0.15}, "C16": {"Vzz_1e21_V_per_m2": 3.38, "asymmetry": 0.17}, "H1": {"Vzz_1e21_V_per_m2": 2.8, "asymmetry": 0.04, "isotope": "2H", "quadrupole_coupling_size_MHz": 0.193, "highest_NQR_line_MHz": 0.147}, "H2": {"Vzz_1e21_V_per_m2": 2.71, "asymmetry": 0.05, "isotope": "2H", "quadrupole_coupling_size_MHz": 0.187, "highest_NQR_line_MHz": 0.143}, "H3": {"Vzz_1e21_V_per_m2": 2.72, "asymmetry": 0.06, "isotope": "2H", "quadrupole_coupling_size_MHz": 0.188, "highest_NQR_line_MHz": 0.144}, "H4": {"Vzz_1e21_V_per_m2": 2.83, "asymmetry": 0.02, "isotope": "2H", "quadrupole_coupling_size_MHz": 0.196, "highest_NQR_line_MHz": 0.148}, "H5": {"Vzz_1e21_V_per_m2": 2.78, "asymmetry": 0.01, "isotope": "2H", "quadrupole_coupling_size_MHz": 0.192, "highest_NQR_line_MHz": 0.145}, "H6": {"Vzz_1e21_V_per_m2": 2.7, "asymmetry": 0.07, "isotope": "2H", "quadrupole_coupling_size_MHz": 0.187, "highest_NQR_line_MHz": 0.143}, "H7": {"Vzz_1e21_V_per_m2": 2.8, "asymmetry": 0.01, "isotope": "2H", "quadrupole_coupling_size_MHz": 0.194, "highest_NQR_line_MHz": 0.146}, "H8": {"Vzz_1e21_V_per_m2": 2.77, "asymmetry": 0.07, "isotope": "2H", "quadrupole_coupling_size_MHz": 0.191, "highest_NQR_line_MHz": 0.147}, "H9": {"Vzz_1e21_V_per_m2": 2.85, "asymmetry": 0.02, "isotope": "2H", "quadrupole_coupling_size_MHz": 0.197, "highest_NQR_line_MHz": 0.149}, "H10": {"Vzz_1e21_V_per_m2": 2.74, "asymmetry": 0.05, "isotope": "2H", "quadrupole_coupling_size_MHz": 0.189, "highest_NQR_line_MHz": 0.144}, "H11": {"Vzz_1e21_V_per_m2": 2.7, "asymmetry": 0.05, "isotope": "2H", "quadrupole_coupling_size_MHz": 0.187, "highest_NQR_line_MHz": 0.143}, "H12": {"Vzz_1e21_V_per_m2": 2.82, "asymmetry": 0.05, "isotope": "2H", "quadrupole_coupling_size_MHz": 0.195, "highest_NQR_line_MHz": 0.148}, "O1": {"Vzz_1e21_V_per_m2": -22.2, "asymmetry": 0.65, "isotope": "17O", "quadrupole_coupling_size_MHz": 13.8, "highest_NQR_line_MHz": 3.86}, "O2": {"Vzz_1e21_V_per_m2": -18.1, "asymmetry": 0.31, "isotope": "17O", "quadrupole_coupling_size_MHz": 11.2, "highest_NQR_line_MHz": 3.3}, "O3": {"Vzz_1e21_V_per_m2": -22.1, "asymmetry": 0.68, "isotope": "17O", "quadrupole_coupling_size_MHz": 13.7, "highest_NQR_line_MHz": 3.81}, "O4": {"Vzz_1e21_V_per_m2": -22.3, "asymmetry": 0.64, "isotope": "17O", "quadrupole_coupling_size_MHz": 13.8, "highest_NQR_line_MHz": 3.88}, "O5": {"Vzz_1e21_V_per_m2": -18.0, "asymmetry": 0.27, "isotope": "17O", "quadrupole_coupling_size_MHz": 11.2, "highest_NQR_line_MHz": 3.3}, "O6": {"Vzz_1e21_V_per_m2": -22.0, "asymmetry": 0.68, "isotope": "17O", "quadrupole_coupling_size_MHz": 13.6, "highest_NQR_line_MHz": 3.81}, "N1": {"Vzz_1e21_V_per_m2": -2.54, "asymmetry": 0.03, "isotope": "14N", "quadrupole_coupling_size_MHz": 1.26, "highest_NQR_line_MHz": 0.953}, "N2": {"Vzz_1e21_V_per_m2": -2.42, "asymmetry": 0.1, "isotope": "14N", "quadrupole_coupling_size_MHz": 1.19, "highest_NQR_line_MHz": 0.925}, "Br1": {"Vzz_1e21_V_per_m2": 79.3, "asymmetry": 0.01, "Vzz_axis": "towards a neighbouring C", "isotope": "79Br", "quadrupole_coupling_size_MHz": 592, "highest_NQR_line_MHz": 296}, "Br2": {"Vzz_1e21_V_per_m2": 78.6, "asymmetry": 0.04, "Vzz_axis": "towards a neighbouring C", "isotope": "79Br", "quadrupole_coupling_size_MHz": 587, "highest_NQR_line_MHz": 293}}}, "ground_state": {"method": "r²SCAN+rVV10", "program": "dft", "energy_above_hull_meV_per_atom": 438, "magnetic_order": "none"}, "notes_on_the_results": {"notes": ["By Löwdin's projections, Br1's p orbital along the axis of Vzz holds 1.18 electrons, and the two across it 1.96 each on average; Br2's p orbital along the axis of Vzz holds 1.18 electrons, and the two across it 1.96 each on average. These counts move charge from anions to cations, so they compare only between sites with like neighbours, and to about 0.03 electron. In our tests such counts followed large changes of a gradient, but not always those of about 10%.", "The remaining notes are on the crystal's structure and ground state.", "Its volume ends 5% smaller than in the measured structure from which it began. The calculation leaves out thermal and zero-point expansion."]}, "run_times": {"this_property": ["r²SCAN+rVV10 single point with electric field gradients (76 atoms, 60 k-points): 45 s on 16 vCPUs (Intel Xeon).", "r²SCAN+rVV10 single point (76 atoms, 60 k-points): 41 s on 16 vCPUs (AMD EPYC).", "Together these used 23 vCPU-minutes."]}}